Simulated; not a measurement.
{"reaction": "RhBr → Rh + Br", "what": "Loss of Br from rhodium monobromide as a radical, in the gas", "about": "Each species is calculated as one uncharged molecule in vacuum, in its lowest form found, whatever its form in a real solid, liquid or vapour. Molecules are chosen to fill series, and some have never been made.", "series": ["Loss of Br from MBr as a radical, in the gas", "Loss of X from RhX as a radical, in the gas", "Loss of Br from RhBrₙ as a radical, in the gas"], "method": {"program": "The DFT code, in Gaussian basis sets, with all electrons and scalar relativity (X2C).", "structures": "Shapes, conformers and spins were searched with the learned potential OrbMol-v2. The lowest few of each spin were then relaxed in PBE0-D3(BJ), which also gave the harmonic vibrations. That used x2c-TZVPPall on C and H, and the energies' basis on other atoms.", "energies": "Single points on those structures, each with a search for lower electronic states, in x2c-TZVPPall (quadruple zeta from K on) with added diffuse functions, and with no counterpoise correction. Open shells are unrestricted, and so is a singlet where that lowers it. Each species has the spin that is lowest in ωB97M-V, which is the main method. ωB97M(2) is a double hybrid. Its second-order term can fail badly for a partly filled d shell, above all in the first row.", "CCSD(T)": "On restricted Hartree–Fock orbitals, in x2c-TZVPPall, plus MP2's change on going to x2c-QZVPPall with added diffuse functions. Hf to Hg instead have cc-pwCVTZ-PP and cc-pwCVQZ-PP, with core potentials. The valence is correlated, with any shells just under it, and the rest is frozen. It isn't extrapolated to a complete basis.", "thermal_terms": "An ideal gas at 1 bar, of rigid rotors with PBE0-D3(BJ)'s unscaled harmonic vibrations. The entropy of modes under about 100 cm⁻¹ is damped by Grimme's formula. Only one conformer counts, so entropies and free energies of floppy molecules are rough. All the methods share these terms, and the spin–orbit shift.", "charges_and_bond_orders": "Intrinsic charges and spin populations come from the DFT code's own form of intrinsic atomic orbitals, and bond orders are Wiberg–Mayer indices in similar orbitals.", "spin_orbit_coupling": "Only degenerate radicals' first-order lowering is counted, from their PBE0 orbitals, or for a free atom from the DFT code's built-in PBE atom."}, "check_against_measurements": "This reaction counts as unchecked, as the check had too few cases like it. On 30 measured transition metals' bond enthalpies (nearly all to F, Cl or methyl, and none of them to Zr or Hf), ωB97M-V is off by a mean of 18 kJ/mol (4.8%), and passes the marks that were set beforehand.", "check_of_the_search": "Of 139 random reactions that were searched again, with 2.5 times the effort and other random starts, 0 of 263 species and 2 of 32 saddles came out over 4 kJ/mol lower. The largest fall in a barrier was 41 kJ/mol (13%). The reaction enthalpies moved by a mean of 0.1 kJ/mol (0.04%). That leaves out 1 whose repeat hadn't ended.", "doubts": ["RhBr has a degenerate ground state, whose spin–orbit lowering (about 14 kJ/mol to first order) is treated only roughly, and may be missed in part or wholly. Every method shares that error.", "Rh has a degenerate ground state, whose spin–orbit lowering (about 13 kJ/mol to first order) is treated only roughly, and may be missed in part or wholly. Every method shares that error.", "Some of these results are doubtful; see the notes after them."], "products_less_reactants": {"enthalpy_at_298_K_kJ_per_mol": {"ωB97M-V": 310.0, "PBE0-D3(BJ)": 331.2, "r²SCAN-D4": 345.4, "ωB97M(2)": 330.9, "CCSD(T)": 342.4}, "agreement": "The 5 values agree on its sign. They span 35 kJ/mol, or 11% of ωB97M-V's.", "its_parts_kJ_per_mol": {"ωB97M-V electronic energy": 323.8, "spin–orbit shift": -14.6, "PBE0-D3(BJ) zero-point energy": -1.5, "heating to 298 K": 2.4}, "PBE0-D3(BJ)_entropy_at_298_K_J_per_mol_K": 94, "ωB97M-V_Gibbs_energy_at_1_bar_kJ_per_mol": {"298 K": 282, "500 K": 263, "700 K": 243}, "D3(BJ)_dispersion's_part_of_PBE0's_value_kJ_per_mol": 4.2}, "the_broken_bond_in_PBE0-D3(BJ)": {"ligand": "Br", "distances_Å": {"Rh–Br": 2.385}, "bond_order": 0.81, "relaxed_force_constant_N_per_m": 177, "ligand's_intrinsic_charge_e": -0.51, "ligand's_Bader_charge_e": -0.49, "electronic_energy_to_part_the_unrelaxed_fragments_kJ_per_mol": 345, "their_relaxation_afterwards_kJ_per_mol": {"the rest": 0, "the ligand": 0}}, "ceilings_on_the_rate": {"method": "A rough ceiling, as no path was searched: the equilibrium constant, times the rate at which the two products would rejoin if every collision of hard spheres 5 Å across did so, and at most kT/h. A barrier to rejoining, a change of spin or the need to line up makes the real rate lower, perhaps by powers of ten. It's the forward rate alone, in the high-pressure limit, so a small molecule at a reactor's pressure can be far slower, and a surface far faster. The rates aren't checked against measurements, and an error of 10 kJ/mol changes one 8-fold at 300 °C. The methods share their entropies, whose error can be tenfold too, and isn't in the spread.", "200 °C": {"log10_of_the_rate_per_s": {"ωB97M-V": -19.5, "PBE0-D3(BJ)": -21.9, "r²SCAN-D4": -23.4, "ωB97M(2)": -21.8, "CCSD(T)": -23.1}, "spread_across_methods_in_powers_of_ten": 3.9, "in_ωB97M-V": {"set_by": "the products' parting", "ΔH_kJ_per_mol": 310, "log10_of_the_prefactor_of_exp(−ΔH/RT)_per_s": 14.8}}, "300 °C": {"log10_of_the_rate_per_s": {"ωB97M-V": -13.6, "PBE0-D3(BJ)": -15.5, "r²SCAN-D4": -16.8, "ωB97M(2)": -15.5, "CCSD(T)": -16.5}, "spread_across_methods_in_powers_of_ten": 3.2, "in_ωB97M-V": {"set_by": "the products' parting", "ΔH_kJ_per_mol": 311, "log10_of_the_prefactor_of_exp(−ΔH/RT)_per_s": 14.7}}, "400 °C": {"log10_of_the_rate_per_s": {"ωB97M-V": -9.4, "PBE0-D3(BJ)": -11.1, "r²SCAN-D4": -12.2, "ωB97M(2)": -11.0, "CCSD(T)": -11.9}, "spread_across_methods_in_powers_of_ten": 2.7, "in_ωB97M-V": {"set_by": "the products' parting", "ΔH_kJ_per_mol": 311, "log10_of_the_prefactor_of_exp(−ΔH/RT)_per_s": 14.7}}}, "species": [{"species": "RhBr", "name": "rhodium monobromide", "formula": "BrRh", "spin": "triplet", "⟨S²⟩_in_ωB97M-V": 2.003, "spins_tried": ["singlet", "triplet", "quintet"], "electronic_energies_of_other_low_spins_over_this_one_kJ_per_mol": {"broken-symmetry singlet (a mixture of spins, with ⟨S²⟩ = 0.90 in ωB97M-V)": {"ωB97M-V": 26.7, "PBE0-D3(BJ)": 30.0, "r²SCAN-D4": 36.2, "ωB97M(2)": 29.0}}, "starts_relaxed": {"by the learned potential": 26, "by DFT, until clearly higher": 3}, "in_PBE0-D3(BJ)": {"bonds_to_the_centre": [{"ligand": "Br", "count": 1, "distances_Å": {"Rh–Br": 2.385}, "bond_order": 0.81, "relaxed_force_constant_N_per_m": 177, "ligand's_intrinsic_charge_e": -0.51}], "centre's_charge_e": {"intrinsic": 0.51, "Bader": 0.49}, "centre's_intrinsic_spin_population": 1.96, "dipole_moment_D": 4.94, "highest_filled_level_eV": -6.59, "orbital_gap_eV": 3.28, "zero_point_energy_kJ_per_mol": 1.5, "entropy_at_298_K_J_per_mol_K": 262, "strongest_harmonic_infrared_bands_[cm⁻¹,km/mol]": [[258, 13]], "atoms_Å": "Rh 0.000 0.000 0.000; Br -1.425 -1.845 -0.501"}}, {"species": "Rh", "name": "rhodium atom", "formula": "Rh", "spin": "doublet", "⟨S²⟩_in_ωB97M-V": 0.851, "spins_tried": ["doublet", "quartet"], "electronic_energies_of_other_low_spins_over_this_one_kJ_per_mol": {"quartet": {"ωB97M-V": 2.3, "PBE0-D3(BJ)": -29.0, "r²SCAN-D4": -37.9, "ωB97M(2)": -24.1}}, "in_PBE0-D3(BJ)": {"centre's_intrinsic_spin_population": 1.0, "dipole_moment_D": 0.0, "highest_filled_level_eV": -5.28, "orbital_gap_eV": 3.01, "zero_point_energy_kJ_per_mol": 0.0, "entropy_at_298_K_J_per_mol_K": 182, "atoms_Å": "Rh 0.000 0.000 0.000"}}, {"species": "Br", "name": "bromine atom", "formula": "Br", "smiles": "[Br]", "spin": "doublet", "⟨S²⟩_in_ωB97M-V": 0.752}], "notes_on_the_results": {"doubts": ["ωB97M-V's reaction energy is 32 kJ/mol below CCSD(T)'s 356 (both electronic), so the main value is unsure.", "In ωB97M-V, Rh is a mixture of spins (⟨S²⟩ is 0.85, against 0.75 for a pure doublet), and its energy isn't corrected for that.", "The methods disagree on the spin of Rh: the quartet is lower in PBE0-D3(BJ) and r²SCAN-D4 and ωB97M(2). Every value is for the doublet.", "The DFT code warned of RhBr in r²SCAN-D4 (unstable start), so that method's value is less sure.", "The DFT code warned of Rh in CCSD(T) (excited root, other roots), so that method's value is less sure."]}, "run_times": ["search over shapes, conformers and spins, with the learned potential OrbMol-v2 (2 atoms): 9 s on 4 vCPUs (Intel Xeon).", "PBE0-D3(BJ) relaxations and vibrations, in the DFT code, 3 runs (1 to 2 atoms): 7 to 314 s each on 4 vCPUs (AMD EPYC, Intel Xeon).", "single points in four functionals, with PBE0's charges and bond orders, in the DFT code, 5 runs (1 to 2 atoms): 12 to 160 s each on 4 vCPUs (AMD EPYC, Intel Xeon).", "PBE0 single points without and with spin–orbit coupling, in the DFT code, 3 runs (1 to 2 atoms): 3 to 31 s each on 4 vCPUs (AMD EPYC).", "CCSD(T) in a triple-zeta basis, and MP2 in a quadruple-zeta one, in the DFT code, 3 runs (1 to 2 atoms): 4 to 87 s each on 4 vCPUs (AMD EPYC).", "PBE0-D3(BJ) single points of the two unrelaxed fragments, in the DFT code (1 atoms): 8 s on 4 vCPUs (AMD EPYC)."]}